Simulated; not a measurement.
{"formula": "CrMnAl2", "space_group": "P4mm", "property": "relaxed structure and formation energy", "method": {"name": "r²SCAN", "program": "dft", "known_error": "On magnetic metals in our tests, it missed measured formation enthalpies by 0.08 eV per atom and volumes by 2% on average. Its competing phases and elements may have used any of our builds. Put on one zero, their energies agreed within 0.13 meV per atom in nine of ten, but about one magnetic run in fifty ended in another state."}, "notes": ["A learned potential took the relaxation's first steps, and DFT finished it. No distortion of lower symmetry was looked for, except any that an order of spins or orbitals brings, so the crystal may be unstable against one.", "The hull is built from a list of measured and predicted phases of these elements, in the same method. Most of those were relaxed by a learned potential and then loosely by DFT, which in a few left the potential's cell as it was.", "In our tests the cohesive energies of 22 transition metals missed by 0.4 eV per atom on average, and a compound carries its elements' errors in proportion.", "The states at the Fermi level are averaged over about 0.1 eV.", "A label such as Al1 counts that element's sites, in the structure's order.", "The formation energy is relative to antiferromagnetic bcc Cr, antiferromagnetic δ-Mn (lower in r²SCAN than its usual form) and fcc Al.", "Our list of phases has no other structure of this formula, so none was compared.", "r²SCAN puts the magnetic metals Cr, Fe and Co too low in energy beside many of their compounds, so one that has been made can seem unstable, most of all where that element is among its competing phases. In our tests, the formation energies of CoSb, Co₂P, Zr₂Co, HfCo₂, FeGe, FeSi and Cr₃Si lay about 0.1 to 0.2 eV per atom above measured ones, but those of Pt's alloys with Cr or Fe (CrPt₃, FePt, FePt₃ and Fe₃Pt) lay about as far below.", "r²SCAN can give a metal moments that are too large, or that the real one lacks, and can choose the wrong order."], "values": {"formation_energy_eV_per_atom": -0.122, "energy_above_hull_meV_per_atom": 156, "cohesive_energy_eV_per_atom": 3.6, "band_gap_eV": 0.0, "states_at_fermi_level_per_eV_per_atom": 0.53, "unenhanced_sommerfeld_coefficient_mJ_per_K2_per_mol_of_atoms": 1.24, "density_g_per_cm3": 4.84, "volume_Å3_per_atom": 13.79, "magnetic_order": "ferrimagnetic", "kind_of_order_is_decided_in_this_method": true, "net_moment_μB_per_formula_unit": 0.72, "dimensions_of_bonding": 3, "is_polar": true, "nearest_neighbours_Å": {"Cr–Mn": 2.57, "Cr–Al": 2.6, "Mn–Al": 2.6}, "neighbours": {"Cr": "4 Mn at 2.57 Å, 6 Al (4 at 2.60, 1 at 2.80 and 1 at 3.04 Å) and 4 Cr at 3.07 Å", "Mn": "4 Cr at 2.57 Å, 6 Al (4 at 2.60, 1 at 2.80 and 1 at 3.05 Å) and 4 Mn at 3.07 Å", "Al1": "4 Mn at 2.60 Å, 8 Al (4 at 2.71 and 4 at 3.07 Å) and 2 Cr at 2.80 and 3.04 Å", "Al2": "4 Cr at 2.60 Å, 8 Al (4 at 2.71 and 4 at 3.07 Å) and 2 Mn at 2.80 and 3.05 Å"}, "lowest_mixture_of_other_formulas": [{"formula": "CrAl", "space_group": "Pm-3m", "share_of_atoms": 0.5, "formation_energy_eV_per_atom": -0.232, "structure_is_by_analogy": true}, {"formula": "MnAl", "space_group": "P4/mmm", "share_of_atoms": 0.5, "formation_energy_eV_per_atom": -0.324, "structure_is_from": "the Materials Project"}], "energy_above_that_mixture_meV_per_atom": 156}, "structure": {"cell": {"a": 3.072, "c": 5.847}, "sites": [["Cr", "1a", 0, 0, 0], ["Mn", "1b", 0.5, 0.5, 0.2351], ["Al", "1a", 0, 0, 0.4792], ["Al", "1b", 0.5, 0.5, 0.7567]], "relaxed_in": "r²SCAN", "before_relaxation": {"source": "a calculated one from the Alexandria database", "space_group": "P4mm", "cell": {"a": 2.932, "c": 5.918}, "sites": [["Cr", "1a", 0, 0, 0], ["Mn", "1b", 0.5, 0.5, 0.2231], ["Al", "1a", 0, 0, 0.4574], ["Al", "1b", 0.5, 0.5, 0.7567]]}}, "run_times": {"relaxation_and_ground_state": ["The learned potential PET-OMat, first guess at the structure, which DFT may not use (4 atoms): 11 s on 4 vCPUs (AMD EPYC).", "r²SCAN single point (4 atoms, 192 k-points, spin-polarised): 41 s on 4 vCPUs (AMD EPYC).", "r²SCAN relaxation (4 atoms, 810 k-points, spin-polarised, 7 steps): 23 s on 4 vCPUs (AMD EPYC).", "r²SCAN relaxation, 4 runs (spin-polarised): from 13 s (8 atoms, 320 k-points, 5 steps) to 26 s (8 atoms, 350 k-points, 14 steps) on 16 vCPUs (AMD EPYC), summing to 83 s.", "r²SCAN single point, 9 runs (spin-polarised, light settings): from 8 s (4 atoms, 784 k-points) to 23 s (16 atoms, 196 k-points) on 4 vCPUs (AMD EPYC), summing to 1.8 min.", "r²SCAN single point, 4 runs (spin-polarised): from 8 s (8 atoms, 400 k-points, light settings) to 20 s (8 atoms, 756 k-points) on 16 vCPUs (AMD EPYC), summing to 48 s.", "r²SCAN single point with band energies (4 atoms, 3,600 k-points, bands at 342 k-points, spin-polarised): 13 s on 16 vCPUs (AMD EPYC).", "Together these used 50 vCPU-minutes."]}}